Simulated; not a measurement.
{"formula": "Pd12InSn3", "space_group": "P4/mmm", "property": "orbital make-up of the electronic states", "method": {"name": "r²SCAN, with Löwdin's projections of the states", "program": "our DFT code", "known_error": "In our tests on 61 crystals, our DFT code and VASP agreed within 0.05 eV on a centre and 1 point on a share nine times in ten, but another choice of orbitals often changes a share by 10 to 60% of itself, and typically moves a centre by 0.1 eV, or by 0.3 for an early metal's d and 0.7 for a metal's p."}, "notes": ["Our DFT code projects the states on free atoms' orbitals, made orthogonal by Löwdin's method, and our own script averages over energy, so counts and shares are approximate.", "A shell's centre is the mean energy of the middle 80% of its filled states, over all its element's atoms, and its marks are the means around their 10% and 90% points. Its count includes its share of the bonds, so a formally empty shell has one too.", "Energies are from the Fermi level, and states are counted down to −12 eV, or −17 for In 5s, In 5p, Sn 5s and Sn 5p. A shell may have gaps between its marks, so its centre is a mean and needn't be a level. Weight in a distant band can pull a mark far out, and the centre too.", "Densities of states are of both spins, and are converged to about 5%, except beside narrow peaks and in dips. Those at the Fermi level are averaged over about 0.1 eV, so beside a steep edge they take in its tail.", "The rest of the states lies in shells that aren't named, such as most elements' outer s, or in no orbital, as between the atoms. Most metals' empty p shells aren't projected on, so their neighbours' counts and shares take in part of that weight.", "These states are calculated without spin–orbit coupling, which would split In 5p and Sn 5p."], "structure": {"cell": {"a": 4, "c": 16.01}, "sites": [["Pd", "1a", 0, 0, 0], ["Pd", "1b", 0, 0, 0.5], ["Pd", "2g", 0, 0, 0.2511], ["Pd", "4i", 0, 0.5, 0.126], ["Pd", "4i", 0, 0.5, 0.3752], ["In", "1c", 0.5, 0.5, 0], ["Sn", "1d", 0.5, 0.5, 0.5], ["Sn", "2h", 0.5, 0.5, 0.2487]], "relaxed_in": "r²SCAN", "starting_structure": "a calculated one from the Alexandria database"}, "values": {"filled_shells": {"Pd 4d": {"electrons_per_atom": 9.4, "centre_eV": -2.58, "lower_mark_eV": -4.5, "upper_mark_eV": -0.8}, "In 5s": {"electrons_per_atom": 1.1, "centre_eV": -5.82, "lower_mark_eV": -7.5, "upper_mark_eV": -0.6}, "In 5p": {"electrons_per_atom": 1.9, "centre_eV": -3.57, "lower_mark_eV": -5.7, "upper_mark_eV": -1.2}, "Sn 5s": {"electrons_per_atom": 1.4, "centre_eV": -7.48, "lower_mark_eV": -9.4, "upper_mark_eV": -0.7}, "Sn 5p": {"electrons_per_atom": 2.4, "centre_eV": -4.17, "lower_mark_eV": -5.7, "upper_mark_eV": -1.4}}, "states_at_the_fermi_level_per_eV_per_atom": 0.5, "mean_states_per_eV_per_atom_in_ranges_from_the_fermi_level": {"−1.5 to 0 eV": 1.25, "−0.3 to 0 eV": 0.82, "0 to 0.3 eV": 0.24, "0 to 1.5 eV": 0.29}, "shares_at_the_fermi_level_percent": {"Pd 4d": 71, "Sn 5p": 8, "Sn 5s": 5, "In 5s": 2, "In 5p": 2, "the rest": 11}, "states_at_the_fermi_level_per_eV_per_atom_of_its_element": {"Pd 4d": 0.47, "In 5s": 0.19, "In 5p": 0.19, "Sn 5s": 0.13, "Sn 5p": 0.22}}, "ground_state": {"method": "r²SCAN", "program": "our DFT code", "energy_above_hull_meV_per_atom": 10, "magnetic_order": "none"}, "notes_on_the_results": {"notes": ["Within 1.5 eV of the Fermi level the density of states, per eV and atom and averaged over about 0.1 eV, is highest (2.00) at the lower end of that range. Within 1.5 eV of the Fermi level it is lowest (0.078) at +0.45 eV."]}, "run_times": {"this_property": ["Our DFT code, r²SCAN single point with density of states (16 atoms, 243 k-points, 1,024-point k-mesh for the density of states): 46 s on 16 vCPUs (Intel Xeon)."]}}